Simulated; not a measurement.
{"formula": "NaHSO4", "space_group": "P2_1/c", "property": "infrared spectrum", "method": {"name": "r²SCAN, from the harmonic vibrations at Γ and the Born charges", "program": "dft", "known_error": "In our tests of r²SCAN on 200 measured infrared and Raman lines of 41 crystals, half of the frequencies were within 1.6% and nine in ten within 7%, soft ones worst, but no intensity was compared with a measurement."}, "notes": ["By symmetry, the optical modes are 21Ag + 21Bg, seen in Raman spectra alone; and 20Au + 19Bu, seen in infrared spectra alone.", "Only a few kinds of bond are examined in naming a mode's motion, so it may also stretch others.", "The lines are at their harmonic, transverse frequencies. Stability away from Γ wasn't calculated. Intensities are areas, averaged over directions and for a mole of the formula as it's written. A relative one has the largest as 100, and is null where symmetry forbids the line. Brackets give the direction of the field that is absorbed. Only the main shares of the kinetic energy are given.", "Harmonic stretches of bonds to H lie several per cent above the real ones.", "The remaining notes are on the crystal's structure and ground state.", "The gap in r²SCAN is typically 20 to 30% too narrow, by our tests."], "values": {"infrared_active_lines": 39, "strongest_line_cm-1": 3186, "its_intensity_km_per_mol": 1114, "total_intensity_km_per_mol": 4339, "highest_polar_longitudinal_frequency_cm-1": 3235, "lines": [{"frequency_cm-1": 68, "symmetry": "Bg", "relative_intensity": null, "raman_active": true, "kinetic_energy": "O 68%, S 22%", "motion": "shifts HSO₄ groups"}, {"frequency_cm-1": 75, "symmetry": "Ag", "relative_intensity": null, "raman_active": true, "kinetic_energy": "O 67%, S 21%", "motion": "shifts HSO₄ groups"}, {"frequency_cm-1": 84, "symmetry": "Au (∥ b)", "relative_intensity": 0, "raman_active": false, "kinetic_energy": "O 77%, S 18%", "motion": "shifts HSO₄ groups"}, {"frequency_cm-1": 92, "symmetry": "Bu (⊥ b)", "relative_intensity": 0, "raman_active": false, "kinetic_energy": "O 71%, S 27%", "motion": "shifts HSO₄ groups"}, {"frequency_cm-1": 98, "symmetry": "Bu (⊥ b)", "relative_intensity": 0, "raman_active": false, "kinetic_energy": "O 97%", "motion": "turns HSO₄ groups"}, {"frequency_cm-1": 100, "symmetry": "Ag", "relative_intensity": null, "raman_active": true, "kinetic_energy": "O 71%, Na 16%"}, {"frequency_cm-1": 103, "symmetry": "Au (∥ b)", "relative_intensity": 0, "raman_active": false, "kinetic_energy": "O 74%, S 16%"}, {"frequency_cm-1": 104, "symmetry": "Ag", "relative_intensity": null, "raman_active": true, "kinetic_energy": "O 57%, S 24%, Na 19%", "motion": "shifts HSO₄ groups"}, {"frequency_cm-1": 108, "symmetry": "Bg", "relative_intensity": null, "raman_active": true, "kinetic_energy": "O 64%, S 23%", "motion": "shifts HSO₄ groups"}, {"frequency_cm-1": 119, "symmetry": "Bg", "relative_intensity": null, "raman_active": true, "kinetic_energy": "O 73%, Na 18%", "motion": "turns HSO₄ groups"}, {"frequency_cm-1": 119, "symmetry": "Ag", "relative_intensity": null, "raman_active": true, "kinetic_energy": "O 50%, Na 39%"}, {"frequency_cm-1": 126, "symmetry": "Au (∥ b)", "relative_intensity": 1, "raman_active": false, "kinetic_energy": "O 61%, Na 25%"}, {"frequency_cm-1": 130, "symmetry": "Au (∥ b)", "relative_intensity": 0, "raman_active": false, "kinetic_energy": "O 76%, S 19%", "motion": "shifts HSO₄ groups"}, {"frequency_cm-1": 131, "symmetry": "Ag", "relative_intensity": null, "raman_active": true, "kinetic_energy": "O 73%, Na 21%", "motion": "turns HSO₄ groups"}, {"frequency_cm-1": 140, "symmetry": "Bu (⊥ b)", "relative_intensity": 1, "raman_active": false, "kinetic_energy": "O 71%, Na 23%", "motion": "turns HSO₄ groups"}, {"frequency_cm-1": 140, "symmetry": "Au (∥ b)", "relative_intensity": 0, "raman_active": false, "kinetic_energy": "Na 77%, O 21%"}, {"frequency_cm-1": 149, "symmetry": "Bg", "relative_intensity": null, "raman_active": true, "kinetic_energy": "Na 50%, O 43%"}, {"frequency_cm-1": 164, "symmetry": "Bg", "relative_intensity": null, "raman_active": true, "kinetic_energy": "O 74%, Na 19%", "motion": "turns HSO₄ groups"}, {"frequency_cm-1": 166, "symmetry": "Au (∥ b)", "relative_intensity": 0, "raman_active": false, "kinetic_energy": "Na 84%, O 16%"}, {"frequency_cm-1": 167, "symmetry": "Ag", "relative_intensity": null, "raman_active": true, "kinetic_energy": "Na 77%, O 19%"}, {"frequency_cm-1": 173, "symmetry": "Bu (⊥ b)", "relative_intensity": 3, "raman_active": false, "kinetic_energy": "Na 50%, O 46%"}, {"frequency_cm-1": 178, "symmetry": "Bg", "relative_intensity": null, "raman_active": true, "kinetic_energy": "O 69%, S 24%", "motion": "shifts HSO₄ groups"}, {"frequency_cm-1": 186, "symmetry": "Ag", "relative_intensity": null, "raman_active": true, "kinetic_energy": "O 50%, Na 44%"}, {"frequency_cm-1": 187, "symmetry": "Bu (⊥ b)", "relative_intensity": 5, "raman_active": false, "kinetic_energy": "Na 73%, O 21%"}, {"frequency_cm-1": 194, "symmetry": "Ag", "relative_intensity": null, "raman_active": true, "kinetic_energy": "O 70%, Na 19%"}, {"frequency_cm-1": 195, "symmetry": "Au (∥ b)", "relative_intensity": 4, "raman_active": false, "kinetic_energy": "Na 58%, O 37%"}, {"frequency_cm-1": 196, "symmetry": "Bg", "relative_intensity": null, "raman_active": true, "kinetic_energy": "Na 58%, O 39%"}, {"frequency_cm-1": 202, "symmetry": "Bu (⊥ b)", "relative_intensity": 6, "raman_active": false, "kinetic_energy": "Na 83%"}, {"frequency_cm-1": 211, "symmetry": "Ag", "relative_intensity": null, "raman_active": true, "kinetic_energy": "Na 51%, O 36%"}, {"frequency_cm-1": 213, "symmetry": "Bg", "relative_intensity": null, "raman_active": true, "kinetic_energy": "Na 68%, O 28%"}, {"frequency_cm-1": 224, "symmetry": "Bg", "relative_intensity": null, "raman_active": true, "kinetic_energy": "Na 56%, O 33%"}, {"frequency_cm-1": 238, "symmetry": "Au (∥ b)", "relative_intensity": 0, "raman_active": false, "kinetic_energy": "O 79%, Na 18%", "motion": "turns HSO₄ groups"}, {"frequency_cm-1": 241, "symmetry": "Bu (⊥ b)", "relative_intensity": 2, "raman_active": false, "kinetic_energy": "O 68%, Na 29%", "motion": "turns HSO₄ groups"}, {"frequency_cm-1": 412, "symmetry": "Bu (⊥ b)", "relative_intensity": 2, "raman_active": false, "kinetic_energy": "O 93%", "motion": "bends HSO₄ groups"}, {"frequency_cm-1": 417, "symmetry": "Bg", "relative_intensity": null, "raman_active": true, "kinetic_energy": "O 94%", "motion": "bends HSO₄ groups"}, {"frequency_cm-1": 422, "symmetry": "Au (∥ b)", "relative_intensity": 0, "raman_active": false, "kinetic_energy": "O 95%", "motion": "bends HSO₄ groups"}, {"frequency_cm-1": 425, "symmetry": "Ag", "relative_intensity": null, "raman_active": true, "kinetic_energy": "O 94%", "motion": "bends HSO₄ groups"}, {"frequency_cm-1": 425, "symmetry": "Bg", "relative_intensity": null, "raman_active": true, "kinetic_energy": "O 93%", "motion": "bends HSO₄ groups"}, {"frequency_cm-1": 429, "symmetry": "Ag", "relative_intensity": null, "raman_active": true, "kinetic_energy": "O 94%", "motion": "bends HSO₄ groups"}, {"frequency_cm-1": 445, "symmetry": "Bu (⊥ b)", "relative_intensity": 0, "raman_active": false, "kinetic_energy": "O 94%", "motion": "bends HSO₄ groups"}, {"frequency_cm-1": 450, "symmetry": "Au (∥ b)", "relative_intensity": 1, "raman_active": false, "kinetic_energy": "O 94%", "motion": "bends HSO₄ groups"}, {"frequency_cm-1": 548, "symmetry": "Ag", "relative_intensity": null, "raman_active": true, "kinetic_energy": "O 68%, S 25%", "motion": "bends HSO₄ groups"}, {"frequency_cm-1": 561, "symmetry": "Bg", "relative_intensity": null, "raman_active": true, "kinetic_energy": "O 72%, S 24%", "motion": "bends HSO₄ groups"}, {"frequency_cm-1": 566, "symmetry": "Bu (⊥ b)", "relative_intensity": 2, "raman_active": false, "kinetic_energy": "O 72%, S 21%", "motion": "bends HSO₄ groups"}, {"frequency_cm-1": 569, "symmetry": "Au (∥ b)", "relative_intensity": 4, "raman_active": false, "kinetic_energy": "O 74%, S 21%", "motion": "bends HSO₄ groups"}, {"frequency_cm-1": 575, "symmetry": "Au (∥ b)", "relative_intensity": 2, "raman_active": false, "kinetic_energy": "O 78%, S 20%", "motion": "bends HSO₄ groups"}, {"frequency_cm-1": 580, "symmetry": "Bu (⊥ b)", "relative_intensity": 1, "raman_active": false, "kinetic_energy": "O 81%, S 17%", "motion": "bends HSO₄ groups"}, {"frequency_cm-1": 580, "symmetry": "Ag", "relative_intensity": null, "raman_active": true, "kinetic_energy": "O 79%, S 20%", "motion": "bends HSO₄ groups"}, {"frequency_cm-1": 587, "symmetry": "Bg", "relative_intensity": null, "raman_active": true, "kinetic_energy": "O 81%, S 17%", "motion": "bends HSO₄ groups"}, {"frequency_cm-1": 597, "symmetry": "Bu (⊥ b)", "relative_intensity": 5, "raman_active": false, "kinetic_energy": "O 78%, S 22%", "motion": "bends HSO₄ groups"}, {"frequency_cm-1": 600, "symmetry": "Au (∥ b)", "relative_intensity": 1, "raman_active": false, "kinetic_energy": "O 81%, S 17%", "motion": "bends HSO₄ groups"}, {"frequency_cm-1": 604, "symmetry": "Bg", "relative_intensity": null, "raman_active": true, "kinetic_energy": "O 82%, S 15%", "motion": "bends HSO₄ groups"}, {"frequency_cm-1": 604, "symmetry": "Ag", "relative_intensity": null, "raman_active": true, "kinetic_energy": "O 80%, S 18%", "motion": "bends HSO₄ groups"}, {"frequency_cm-1": 784, "symmetry": "Ag", "relative_intensity": null, "raman_active": true, "kinetic_energy": "H 84%", "motion": "bends HSO₄ groups"}, {"frequency_cm-1": 793, "symmetry": "Au (∥ b)", "relative_intensity": 1, "raman_active": false, "kinetic_energy": "H 88%", "motion": "bends HSO₄ groups"}, {"frequency_cm-1": 793, "symmetry": "Bu (⊥ b)", "relative_intensity": 10, "raman_active": false, "kinetic_energy": "H 89%", "motion": "bends HSO₄ groups"}, {"frequency_cm-1": 798, "symmetry": "Bg", "relative_intensity": null, "raman_active": true, "kinetic_energy": "H 92%", "motion": "bends HSO₄ groups"}, {"frequency_cm-1": 834, "symmetry": "Au (∥ b)", "relative_intensity": 20, "raman_active": false, "kinetic_energy": "O 64%, S 32%", "motion": "stretches S–O"}, {"frequency_cm-1": 839, "symmetry": "Ag", "relative_intensity": null, "raman_active": true, "kinetic_energy": "O 61%, S 32%", "motion": "stretches S–O"}, {"frequency_cm-1": 843, "symmetry": "Bu (⊥ b)", "relative_intensity": 9, "raman_active": false, "kinetic_energy": "O 67%, S 31%", "motion": "stretches S–O"}, {"frequency_cm-1": 856, "symmetry": "Bg", "relative_intensity": null, "raman_active": true, "kinetic_energy": "O 65%, S 34%", "motion": "stretches S–O"}, {"frequency_cm-1": 1036, "symmetry": "Ag", "relative_intensity": null, "raman_active": true, "kinetic_energy": "O 85%", "motion": "stretches S–O"}, {"frequency_cm-1": 1042, "symmetry": "Bg", "relative_intensity": null, "raman_active": true, "kinetic_energy": "O 83%, S 16%", "motion": "stretches S–O symmetrically"}, {"frequency_cm-1": 1066, "symmetry": "Au (∥ b)", "relative_intensity": 9, "raman_active": false, "kinetic_energy": "O 84%, S 16%", "motion": "stretches S–O symmetrically"}, {"frequency_cm-1": 1069, "symmetry": "Bu (⊥ b)", "relative_intensity": 15, "raman_active": false, "kinetic_energy": "O 82%, S 18%", "motion": "stretches S–O symmetrically"}, {"frequency_cm-1": 1163, "symmetry": "Ag", "relative_intensity": null, "raman_active": true, "kinetic_energy": "O 56%, S 33%", "motion": "stretches S–O antisymmetrically"}, {"frequency_cm-1": 1168, "symmetry": "Bu (⊥ b)", "relative_intensity": 56, "raman_active": false, "kinetic_energy": "O 53%, S 41%", "motion": "stretches S–O antisymmetrically"}, {"frequency_cm-1": 1210, "symmetry": "Bg", "relative_intensity": null, "raman_active": true, "kinetic_energy": "O 55%, S 40%", "motion": "stretches S–O antisymmetrically"}, {"frequency_cm-1": 1228, "symmetry": "Bu (⊥ b)", "relative_intensity": 15, "raman_active": false, "kinetic_energy": "O 51%, S 31%, H 18%", "motion": "stretches S–O antisymmetrically"}, {"frequency_cm-1": 1231, "symmetry": "Au (∥ b)", "relative_intensity": 30, "raman_active": false, "kinetic_energy": "O 54%, S 39%", "motion": "stretches S–O antisymmetrically"}, {"frequency_cm-1": 1238, "symmetry": "Bg", "relative_intensity": null, "raman_active": true, "kinetic_energy": "O 49%, S 28%, H 24%", "motion": "stretches S–O antisymmetrically"}, {"frequency_cm-1": 1238, "symmetry": "Ag", "relative_intensity": null, "raman_active": true, "kinetic_energy": "O 53%, S 35%", "motion": "stretches S–O antisymmetrically"}, {"frequency_cm-1": 1254, "symmetry": "Au (∥ b)", "relative_intensity": 0, "raman_active": false, "kinetic_energy": "O 53%, S 41%", "motion": "stretches S–O antisymmetrically"}, {"frequency_cm-1": 1309, "symmetry": "Au (∥ b)", "relative_intensity": 2, "raman_active": false, "kinetic_energy": "H 77%", "motion": "bends HSO₄ groups"}, {"frequency_cm-1": 1331, "symmetry": "Bu (⊥ b)", "relative_intensity": 38, "raman_active": false, "kinetic_energy": "H 65%, O 18%, S 17%", "motion": "bends HSO₄ groups"}, {"frequency_cm-1": 1360, "symmetry": "Ag", "relative_intensity": null, "raman_active": true, "kinetic_energy": "H 64%, S 18%, O 17%", "motion": "bends HSO₄ groups"}, {"frequency_cm-1": 1376, "symmetry": "Bg", "relative_intensity": null, "raman_active": true, "kinetic_energy": "H 58%, S 22%, O 20%", "motion": "bends HSO₄ groups"}, {"frequency_cm-1": 3150, "symmetry": "Ag", "relative_intensity": null, "raman_active": true, "kinetic_energy": "H 94%", "motion": "stretches O–H"}, {"frequency_cm-1": 3156, "symmetry": "Bg", "relative_intensity": null, "raman_active": true, "kinetic_energy": "H 94%", "motion": "stretches O–H"}, {"frequency_cm-1": 3186, "symmetry": "Au (∥ b)", "relative_intensity": 100, "raman_active": false, "kinetic_energy": "H 94%", "motion": "stretches O–H"}, {"frequency_cm-1": 3211, "symmetry": "Bu (⊥ b)", "relative_intensity": 40, "raman_active": false, "kinetic_energy": "H 94%", "motion": "stretches O–H"}]}, "structure": {"cell": {"a": 5.128, "b": 7.522, "c": 9.292, "beta": 113.06}, "sites": [["Na", "4e", 0.0132, 0.0059, 0.2968], ["H", "4e", 0.3885, 0.542, 0.6256], ["S", "4e", 0.4038, 0.2244, 0.0628], ["O", "4e", 0.2291, 0.1237, 0.5607], ["O", "4e", 0.2831, 0.067, 0.1323], ["O", "4e", 0.2983, 0.7447, 0.3349], ["O", "4e", 0.3641, 0.1698, 0.9038]], "relaxed_in": "r²SCAN", "starting_structure": "a calculated one from the Materials Project"}, "ground_state": {"method": "r²SCAN", "program": "dft", "energy_above_hull_meV_per_atom": 0, "magnetic_order": "none"}, "notes_on_the_results": {"notes": ["The Born charges, as means over directions and each element's atoms, are 1.16 for Na, 0.67 for H, 3.22 for S and −1.26 for O. A line's dipole needn't follow from the mean Born charges, since their principal values run from 0.29 to 1.27 for H and from −2.13 to −0.68 for O."]}, "run_times": {"this_property": ["r²SCAN DFPT Γ-point phonons, permittivity and Born charges with their ground state (28 atoms, 36 k-points, further k-points of its own for the field's response): 54 s on 16 vCPUs (AMD EPYC)."]}}